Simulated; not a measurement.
{"formula": "Y3Pt12Al", "space_group": "P4/mmm", "property": "relaxed structure and formation energy", "method": {"name": "r²SCAN", "program": "our DFT code", "known_error": "On alloys and other crystals with few anions or none in our tests, it missed measured formation enthalpies by 0.05 eV per atom and volumes by 1.5% on average. Its competing phases and elements may have used any of our builds. Put on one zero, their energies agreed within 0.13 meV per atom in nine of ten, but about one magnetic run in fifty ended in another state."}, "notes": ["A learned potential took the relaxation's first steps, and DFT finished it. No distortion of lower symmetry was looked for, except any that an order of spins or orbitals brings, so the crystal may be unstable against one.", "The values with spin–orbit coupling rest on a further run, with no atom moved. All the others leave it out. In our tests on six compounds, our DFT code and VASP differed by 0.01 eV per atom on average in the coupling's effect on the formation energy.", "The hull is built from a list of measured and predicted phases of these elements, in the same method. Most of those were relaxed by a learned potential and then loosely by DFT, which in a few left the potential's cell as it was.", "In our tests the cohesive energies of 22 transition metals missed by 0.4 eV per atom on average, and a compound carries its elements' errors in proportion.", "The states at the Fermi level are averaged over about 0.1 eV.", "A label such as Y1 counts that element's sites, in the structure's order.", "The formation energy is relative to hcp Y (ferromagnetic in r²SCAN, unlike the real metal; the moments lower that metal by about 40 meV per Y atom), fcc Pt and fcc Al.", "Our list of phases has no other structure of this formula, so none was compared."], "structure": {"cell": {"a": 4.061, "c": 16.092}, "sites": [["Y", "1a", 0, 0, 0], ["Y", "2g", 0, 0, 0.2566], ["Pt", "1c", 0.5, 0.5, 0], ["Pt", "1d", 0.5, 0.5, 0.5], ["Pt", "2h", 0.5, 0.5, 0.2584], ["Pt", "4i", 0, 0.5, 0.1288], ["Pt", "4i", 0, 0.5, 0.3878], ["Al", "1b", 0, 0, 0.5]], "relaxed_in": "r²SCAN", "before_relaxation": {"source": "a calculated one from the Alexandria database", "space_group": "P4/mmm", "cell": {"a": 4.095, "c": 16.179}, "sites": [["Y", "1a", 0, 0, 0], ["Y", "2g", 0, 0, 0.256], ["Pt", "1c", 0.5, 0.5, 0], ["Pt", "1d", 0.5, 0.5, 0.5], ["Pt", "2h", 0.5, 0.5, 0.2581], ["Pt", "4i", 0, 0.5, 0.1285], ["Pt", "4i", 0, 0.5, 0.3874], ["Al", "1b", 0, 0, 0.5]]}}, "values": {"formation_energy_eV_per_atom": -0.964, "energy_above_hull_meV_per_atom": 13, "cohesive_energy_eV_per_atom": 6.22, "band_gap_eV": 0.0, "states_at_fermi_level_per_eV_per_atom": 0.66, "unenhanced_sommerfeld_coefficient_mJ_per_K2_per_mol_of_atoms": 1.56, "density_g_per_cm3": 16.49, "volume_Å3_per_atom": 16.58, "magnetic_order": "none", "formation_energy_with_spin_orbit_eV_per_atom": -0.923, "band_gap_with_spin_orbit_eV": 0.0, "states_at_fermi_level_with_spin_orbit_per_eV_per_atom": 0.67, "dimensions_of_bonding": 3, "is_polar": false, "nearest_neighbours_Å": {"Pt–Al": 2.72, "Pt–Pt": 2.72, "Y–Pt": 2.87}, "neighbours": {"Y1 and Y2": "12 Pt at 2.87 to 2.93 Å [cuboctahedron]", "Pt1, Pt3 and Pt4": "4 Y at 2.87 to 2.90 Å and 8 Pt at 2.87 to 2.91 Å [cuboctahedron]", "Pt2": "8 Pt at 2.72 Å and 4 Al at 2.87 Å [cuboctahedron]", "Pt5": "8 Pt (2 at 2.72, 4 at 2.87 and 2 at 2.91 Å), 2 Al at 2.72 Å and 2 Y at 2.93 Å [cuboctahedron]", "Al": "12 Pt (8 at 2.72 and 4 at 2.87 Å) [cuboctahedron]"}, "shortest_distances_of_other_pairs_Å": {"Y–Al": 3.92}, "lowest_mixture_of_other_formulas": [{"formula": "YPt3", "space_group": "Pm-3m", "share_of_atoms": 0.75, "formation_energy_eV_per_atom": -1.057, "structure_is_from": "the Materials Project"}, {"formula": "Pt3Al", "space_group": "P4/mbm", "share_of_atoms": 0.25, "formation_energy_eV_per_atom": -0.736, "structure_is_from": "the Materials Project"}], "energy_above_that_mixture_meV_per_atom": 13}, "notes_on_the_results": {"notes": ["The relaxed crystal is itself among the listed phases, one from Alexandria.", "No lower state came from starting with parallel or opposed spins."]}, "run_times": {"relaxation_and_ground_state": ["The learned potential PET-MAD, first guess at the structure, which DFT may not use (16 atoms): 16 s on 4 vCPUs (Intel Xeon).", "Our DFT code, r²SCAN single point, 8 runs (16 atoms): from 19 s (32 k-points, spin-polarised) to 57 s (144 k-points, spin-polarised, light settings) on 4 vCPUs (Intel Xeon), summing to 5.5 min.", "Our DFT code, r²SCAN single point, 3 runs: from 14 s (16 atoms, 144 k-points, spin-polarised, light settings) to 22 s (32 atoms, 72 k-points, spin-polarised, light settings) on 16 vCPUs (Intel Xeon), summing to 54 s.", "Our DFT code, r²SCAN relaxation (16 atoms, 243 k-points, 5 steps): 10 s on 16 vCPUs (Intel Xeon).", "Our DFT code, r²SCAN single point with band energies (16 atoms, 196 k-points, bands at 103 k-points): 15 s on 16 vCPUs (Intel Xeon).", "Our DFT code, r²SCAN single point with density of states (16 atoms, 98 k-points, 784-point k-mesh for the density of states): 12 s on 16 vCPUs (Intel Xeon).", "Our DFT code, r²SCAN+SOC single point with density of states (16 atoms, 98 k-points, 784-point k-mesh for the density of states): 77 s on 16 vCPUs (Intel Xeon).", "Together these used 68 vCPU-minutes."]}}